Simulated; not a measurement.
{"formula": "C6PF15", "space_group": "R-3", "property": "effective masses", "method": {"name": "r²SCAN+rVV10 without spin–orbit coupling or phonons, as the bare bands' conductivity masses, averaged over each edge's carriers at 300 K", "program": "The DFT code and BoltzTraP2 26.3.1"}, "notes": ["A carrier's mass is the harmonic mean over directions.", "The distance to the next band is the least at one k-point, among the states within 0.1 eV of the edge.", "A density-of-states mass gives the effective density of states at 300 K, and can lie under the conductivity mass where a band isn't parabolic.", "Values are capped at 50 mₑ. A heavier mass is only rough, and the interpolation's noise can make it far too light.", "Coordinates of k are in the reciprocal axes of the conventional cell.", "The remaining notes are on the crystal's structure and ground state.", "In a crystal of molecules, the gap in r²SCAN+rVV10 was typically 35 to 45% narrower than by G₀W₀ in our tests."], "values": {"electron_mass_mₑ": "over 50", "electron_masses_by_direction_mₑ": {"in the ab plane": "over 50", "along c": "over 50"}, "electron_density_of_states_mass_mₑ": 26, "effective_density_of_conduction_states_at_300_K_per_cm3": 3.3e+21, "conduction_bottom_at": "zone-boundary point k = (0.5, 0, 0.5)", "distance_to_the_next_conduction_band_eV": 0.0, "hole_mass_mₑ": "over 50", "hole_masses_by_direction_mₑ": {"in the ab plane": "over 50", "along c": "over 50"}, "hole_density_of_states_mass_mₑ": 22, "effective_density_of_valence_states_at_300_K_per_cm3": 2.6e+21, "valence_top_at": "near k = (0, 0, 0.83)", "distance_to_the_next_valence_band_eV": 0.67}, "structure": {"cell": {"a": 13.198, "c": 10.484}, "sites": [["C", "18f", 0.0057, 0.1299, 0.2267], ["C", "18f", 0.0547, 0.8175, 0.6919], ["P", "6c", 0, 0, 0.3146], ["F", "18f", 0.0025, 0.2212, 0.4185], ["F", "18f", 0.0087, 0.6136, 0.4198], ["F", "18f", 0.0433, 0.8955, 0.8901], ["F", "18f", 0.0658, 0.5014, 0.3336], ["F", "18f", 0.097, 0.8814, 0.2138]], "relaxed_in": "r²SCAN+rVV10", "starting_structure": "a measured one from the Crystallography Open Database"}, "ground_state": {"method": "r²SCAN+rVV10", "program": "dft", "energy_above_hull_meV_per_atom": 361, "magnetic_order": "none"}, "notes_on_the_results": {"notes": ["The conduction band comes within 0.02 eV of its bottom at the zone-boundary point k = (0.5, 0.5, 0) too.", "Electrons, whose edge lies at the zone-boundary point k = (0.5, 0, 0.5): 57 mₑ in the ab plane and 59 along c, with a harmonic mean of 58. Their band comes within 0.02 eV of that edge at the zone-boundary point k = (0.5, 0.5, 0), where the gap counts as direct. Their density-of-states mass, with all bands and valleys, is 25.7 mₑ. At the edge's own wavevector, the next band lies 0.05 eV higher. Among the states within 0.1 eV of the edge, that vertical distance falls to zero.", "The valence band comes within 0.02 eV of its top at the zone-boundary point k = (0.5, 0.5, 0) too.", "Holes, whose edge lies at a point near k = (0, 0, 0.83): 380 mₑ in the ab plane and 130 along c, with a harmonic mean of 230. Their band comes within 0.02 eV of that edge at the zone-boundary point k = (0.5, 0.5, 0), where the gap counts as direct. Their density-of-states mass, with all bands and valleys, is 21.9 mₑ. At the edge's own wavevector, the next band lies 0.72 eV lower. Among the states within 0.1 eV of the edge, that vertical distance falls to about 0.67 eV.", "The remaining notes are on the crystal's structure and ground state.", "Its volume ends 7% smaller than in the measured structure from which it began. The calculation leaves out thermal and zero-point expansion."], "on_the_method": {"known_error": "We have no test on crystals of molecules or on bands as narrow as its electrons' and holes', whose masses depend strongly on the functional, and whose real carriers often hop as small polarons."}}, "run_times": {"this_property": ["r²SCAN+rVV10 single point with band energies, 5 runs (44 atoms, 3×3×3 k-mesh): from 9 s (bands at 2 k-points) to 2.2 min (bands at 320 k-points) on 16 vCPUs (Intel Xeon), summing to 4.3 min.", "BoltzTraP2, band interpolation and Boltzmann transport (44 atoms, 5 bands, 40 irreducible k-points): 4 s on 4 vCPUs (AMD EPYC).", "Together these used 69 vCPU-minutes."]}}